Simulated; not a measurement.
{"formula": "Ta2Sb2S7", "space_group": "Imm2", "property": "point defect", "of": {"defect": "Sb vacancy"}, "method": {"name": "r²SCAN+rVV10 supercell at one k-point, searched from several starting structures in PBEsol, corrected for its size, and set against HSE06's band edges", "program": "VASP 6.6.1, with our DFT code for the band edges and the permittivity, and pydefect 0.10.1 for the correction"}, "notes": ["Charges from +3 to −1 were calculated, in a supercell of 55 atoms whose images lie 12.2 Å apart. There, at one mean-value k-point, away from Γ, VASP relaxed eleven defect structures with PBEsol, and then, with r²SCAN+rVV10, the best at each charge that the defect held. A relaxation stops, often at its first step in the second functional, once it is predicted to gain under 4 meV more in the first or 8 meV in the second, and that gain is counted. One that runs out of steps may have up to 50 meV left. The size correction (after Kumagai and Oba) uses a static permittivity of 10 to 81 by axis."], "caution": "Some of these results are doubtful; see the notes after them.", "structure": {"cell": {"a": 3.467, "b": 13.276, "c": 12.176}, "sites": [["Ta", "2a", 0, 0, 0], ["Ta", "2b", 0, 0.5, 0.2583], ["Sb", "4d", 0, 0.2009, 0.5314], ["S", "2a", 0, 0, 0.6011], ["S", "4d", 0, 0.1147, 0.8477], ["S", "4d", 0, 0.3072, 0.1767], ["S", "4d", 0, 0.3909, 0.5844]], "relaxed_in": "r²SCAN+rVV10", "starting_structure": "a calculated one from the Alexandria database"}, "values": {"host_band_gap_eV": 0.65, "stable_charges": [0, -1], "further_charges_may_be_stable": true, "transition_levels": [{"charges": "0/-1", "above_valence_band_eV": null, "below_conduction_band_eV": null}], "formation_energy_with_fermi_level_at_valence_band_top_eV": {"0": null, "-1": 0.89}, "formation_energy_with_fermi_level_in_mid_gap_eV": 0.57, "growth_for_these_energies": {"favours_the_defect": "most", "chemical_potentials_from_elements_at_0_K_eV": {"Sb": -0.45}, "in_equilibrium_with": ["the phases into which the crystal would decompose, in its place", "solid Sb₂S₃ from the Materials Project", "solid TaS₂ from the Materials Project", "solid TaS₃ from the Materials Project"]}, "opposite_growth": {"chemical_potentials_from_elements_at_0_K_eV": {"Sb": -0.02}, "in_equilibrium_with": ["the phases into which the crystal would decompose, in its place", "solid Sb₂S₃ from the Materials Project", "solid TaS₂ from the Materials Project", "solid Ta₂₇S₅₀ from the Materials Project"], "adds_to_formation_energy_eV": 0.43}}, "ground_state": {"method": "r²SCAN+rVV10", "program": "our DFT code", "energy_above_hull_meV_per_atom": 108, "magnetic_order": "none"}, "notes_on_the_results": {"notes": ["Aligned by the mean electrostatic potential, HSE06's valence-band top lies 0.13 eV below r²SCAN+rVV10's, and its conduction-band bottom 0.16 eV above r²SCAN+rVV10's, whose gap is 0.36 eV with the supercell's settings. These values leave out spin–orbit coupling, which narrows the ground state's gap by 0.02 eV. Unless it is said below, a deep level stays put while those edges move, so its depth changes by that edge's shift.", "The level (0/−1) isn't settled: at a charge of 0, not every starting structure settled in the search for a distortion that traps its hole. It isn't known whether the defect can turn positive.", "At a charge of −1, its 4 nearest S (at first 2.48 to 2.80 Å away) move about 0.1 Å inwards.", "These energies put the crystal 108 meV per atom above its competing phases of other formulas, so it is taken as level with them, which narrows the chemical potentials' range or fixes them.", "These further numbers aren't settled. With a calculated band mass of 1.1 free-electron masses, a hydrogen-like model would bind the hole at a charge of 0 by roughly 0.025 eV.", "These numbers aren't settled, and are only for information. With the Fermi level at the valence-band top, the formation energy came out at 0.87 eV or less at a charge of 0. A bound isn't a run's energy, but that of the next charge with a weakly bound carrier added.", "No growth is in equilibrium with so unstable a crystal. Its own atoms' chemical potentials are on average 0.11 eV higher than those that are used, and one element's may be many times that, which would shift the formation energies, but not the levels.", "The remaining notes are on the crystal's structure and ground state.", "In r²SCAN+rVV10, a gap as narrow as this crystal's is often half the real one, or less."], "on_the_method": {"known_error": "This sort of defect wasn't checked systematically, but donors' levels deeper than 0.1 eV were 0.4 eV from measured ones on average, and anion vacancies' 0.6 eV; formation energies were 0.5 eV off for Schottky and Frenkel pairs, nearly all in halides, and a like calculation of neutral oxygen vacancies was 0.8 eV off."}}, "run_times": {"this_property": ["Our DFT code, r²SCAN single point, 2 runs (11 atoms): 8 s (48 k-points) and 16 s (135 k-points) on 4 vCPUs (AMD EPYC).", "Our DFT code, r²SCAN single point with band energies (11 atoms, 81 k-points, bands at 102 k-points): 15 s on 16 vCPUs (AMD EPYC).", "Our DFT code, r²SCAN single point with band energies, 2 runs (11 atoms, 81 k-points): 17 s (bands at 4 k-points) and 24 s (bands at 41 k-points) on 4 vCPUs.", "Our DFT code, HSE06 single point with band energies (11 atoms, 81 k-points, bands at 7 k-points): 3.1 min on 16 vCPUs (Intel Xeon).", "Our DFT code, HSE06 single point (11 atoms, 81 k-points): 1.7 min on 16 vCPUs (Intel Xeon).", "Our DFT code, r²SCAN DFPT Γ-point phonons, permittivity and Born charges with their ground state (11 atoms, 135 k-points, further k-points of its own for the field's response): 3.1 min on 16 vCPUs (Intel Xeon).", "Our DFT code, r²SCAN DFPT Γ-point phonons with their ground state (11 atoms, 640 k-points): 7.6 min on 16 vCPUs (Intel Xeon).", "pydefect, finite-size charge corrections, 10 runs: 2 to 3 s each on 4 vCPUs (AMD EPYC), summing to 27 s.", "Its runs, timed or not, include those on the perfect crystal, and any on an element, but not those behind its hull of competing phases."]}}